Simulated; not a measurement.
{"formula": "BaLuCuSe2S", "space_group": "Cmcm", "property": "effective masses", "method": {"name": "r²SCAN without spin–orbit coupling or phonons, as the bare bands' conductivity masses, averaged over each edge's carriers at 300 K", "program": "The DFT code and BoltzTraP2 26.3.1", "known_error": "In our tests against HSE06 with spin–orbit coupling, r²SCAN's mean masses were 8% off for the electrons of 12 semiconductors and 13% off for the holes of nine, which were mostly too light."}, "notes": ["A carrier's mass is the harmonic mean over directions.", "The distance to the next band is the least at one k-point, among the states within 0.1 eV of the edge.", "Coordinates of k are in the reciprocal axes of the conventional cell.", "The remaining notes are on the crystal's structure and ground state.", "r²SCAN puts Cu's and Ag's filled d levels too high, so such a compound's gap is typically 0.6 to 1.1 eV too narrow, and can close."], "structure": {"cell": {"a": 4.065, "b": 13.865, "c": 10.22}, "sites": [["Ba", "4c", 0, 0.2634, 0.25], ["Lu", "4a", 0, 0, 0], ["Cu", "4c", 0, 0.5293, 0.25], ["Se", "8f", 0, 0.3656, 0.5572], ["S", "4c", 0, 0.9398, 0.25]], "relaxed_in": "r²SCAN", "starting_structure": "a calculated one from the Open Quantum Materials Database"}, "values": {"electron_mass_mₑ": 0.5, "electron_masses_by_direction_mₑ": {"along a": 0.3, "along b": 0.67, "along c": 0.82}, "electron_density_of_states_mass_mₑ": 0.54, "effective_density_of_conduction_states_at_300_K_per_cm3": 1e+19, "conduction_bottom_at": "zone-boundary point k = (0, 1, 0)", "distance_to_the_next_conduction_band_eV": 0.6, "hole_mass_mₑ": 0.78, "hole_masses_by_direction_mₑ": {"along a": 0.41, "along b": 1.4, "along c": 1.4}, "hole_density_of_states_mass_mₑ": 0.85, "effective_density_of_valence_states_at_300_K_per_cm3": 2e+19, "valence_top_at": "Γ", "distance_to_the_next_valence_band_eV": 0.06}, "ground_state": {"method": "r²SCAN", "program": "dft", "energy_above_hull_meV_per_atom": 0, "magnetic_order": "none"}, "run_times": {"this_property": ["r²SCAN single point with band energies (12 atoms, 48 k-points, bands at 48 k-points): 31 s on 4 vCPUs (Intel Xeon).", "r²SCAN single point with band energies, 5 runs (12 atoms, 48 k-points): from 12 s (bands at 131 k-points) to 28 s (bands at 320 k-points) on 16 vCPUs, summing to 1.7 min.", "BoltzTraP2, band interpolation and Boltzmann transport (12 atoms, 6 bands, 585 irreducible k-points): 14 s on 4 vCPUs (AMD EPYC).", "Together these used 30 vCPU-minutes."]}}